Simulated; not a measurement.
{"formula": "InAl2Br8", "space_group": "C2/m", "property": "relaxed structure and formation energy", "method": {"name": "r²SCAN+rVV10", "program": "dft", "known_error": "On crystals of molecules or chains in our tests, it missed measured formation enthalpies by 0.07 eV per atom and volumes by 3% on average. Its competing phases and elements may have used any of our builds. Put on one zero, their energies agreed within 0.13 meV per atom in nine of ten, but about one magnetic run in fifty ended in another state."}, "notes": ["The hull is built from a list of measured and predicted phases of these elements, in the same method. Most of those were relaxed by a learned potential and then loosely by DFT, which in a few left the potential's cell as it was.", "A label such as Br1 counts that element's sites, in the structure's order.", "The formation energy is relative to fcc In, fcc Al and solid Br₂.", "Our list of phases has no other structure of this formula, so none was compared.", "Its gap is called direct or indirect in the zone of the magnetic cell, which is twice as large as the crystal's primitive cell and folds its bands.", "r²SCAN+rVV10 can choose the wrong magnetic order, or give one to a crystal that really has none."], "caution": "Some of these results are doubtful; see the notes after them.", "structure": {"cell": {"a": 13.689, "b": 8.071, "c": 6.524, "beta": 95.81}, "sites": [["In", "2a", 0, 0, 0], ["Al", "4i", 0.1852, 0, 0.634], ["Br", "4i", 0.1812, 0, 0.2759], ["Br", "4i", 0.3449, 0, 0.7641], ["Br", "8j", 0.0978, 0.2281, 0.7412]], "relaxed_in": "r²SCAN+rVV10", "before_relaxation": {"source": "a calculated one from the Alexandria database", "space_group": "C2/m", "cell": {"a": 13.175, "b": 10.28, "c": 6.654, "beta": 96.97}, "sites": [["In", "2a", 0, 0, 0], ["Al", "4i", 0.2007, 0, 0.65], ["Br", "4i", 0.1923, 0, 0.2944], ["Br", "4i", 0.3683, 0, 0.7811], ["Br", "8j", 0.1103, 0.1813, 0.7557]]}}, "values": {"formation_energy_eV_per_atom": -1.101, "energy_above_hull_meV_per_atom": 66, "cohesive_energy_eV_per_atom": 3.1, "band_gap_eV": 0.44, "gap_is_direct": false, "least_direct_gap_eV": 0.52, "density_g_per_cm3": 3.74, "volume_Å3_per_atom": 32.59, "magnetic_order": "antiferromagnetic", "kind_of_order_is_decided_in_this_method": true, "net_moment_μB_per_formula_unit": 0.0, "dimensions_of_bonding": 1, "is_polar": false, "nearest_neighbours_Å": {"Al–Br": 2.26, "In–Br": 2.91}, "neighbours": {"In": "6 Br at 2.91 Å [InBr₆ octahedron, angles 78 to 102°]", "Al": "4 Br (1 at 2.26, 1 at 2.33 and 2 at 2.34 Å) [AlBr₄ tetrahedron, angles 104 to 113°]", "Br1": "1 Al at 2.33 Å and 1 In at 2.91 Å (Al–Br–In 123°)", "Br2": "1 Al at 2.26 Å", "Br3": "1 Al at 2.34 Å and 1 In at 2.91 Å (Al–Br–In 87°)"}, "shortest_distances_of_other_pairs_Å": {"In–Al": 3.65}, "lowest_mixture_of_other_formulas": [{"formula": "AlBr3", "space_group": "C2/m", "share_of_atoms": 0.545, "formation_energy_eV_per_atom": -1.246, "structure_is_by_analogy": true}, {"formula": "InAlBr4", "space_group": "P2/c", "share_of_atoms": 0.273, "formation_energy_eV_per_atom": -1.118, "structure_is_from": "the Materials Project"}, {"formula": "InBr3", "space_group": "C2/m", "share_of_atoms": 0.182, "formation_energy_eV_per_atom": -1.007, "structure_is_from": "the Materials Project"}], "energy_above_that_mixture_meV_per_atom": 66}, "notes_on_the_results": {"notes": ["DFT reaches this structure both by itself and after a learned potential has taken the relaxation's first steps. No distortion of lower symmetry was looked for, except any that an order of spins or orbitals brings, so the crystal may be unstable against one.", "The crystal's relaxation moved far from the starting structure.", "Through its 6 Br, In shares edges with 2 Al, and corners with 2 Al. Through its 4 Br, Al shares an edge with 1 In, and a corner with 1 In.", "The strongest bonds, judged by their lengths, form chains, and the shortest contact between those is Br–Br at 3.75 Å.", "The AlBr₃ in the mixture lies 26 meV per atom below a measured form, which is in space group P2_1/c (COD 1557154).", "In r²SCAN+rVV10, a gap as narrow as this crystal's is often half the real one, or less."]}, "run_times": {"relaxation_and_ground_state": ["The learned potential PET-MAD, first guess at the structure, which DFT may not use (11 atoms): 9 s on 4 vCPUs (AMD EPYC).", "r²SCAN+rVV10 single point, 3 runs (11 atoms): from 10 s (80 k-points, light settings) to 20 s (30 k-points, spin-polarised) on 4 vCPUs (Intel Xeon), summing to 43 s.", "r²SCAN+rVV10 single point, 13 runs (spin-polarised, light settings): from 4 s (11 atoms, 80 k-points) to 22 s (22 atoms, 32 k-points) on 16 vCPUs, summing to 2.3 min.", "r²SCAN+rVV10 relaxation, 6 runs (spin-polarised): from 9 s (11 atoms, 48 k-points, 2 steps) to 90 s (22 atoms, 120 k-points, 5 steps) on 16 vCPUs (Intel Xeon), summing to 3.0 min.", "r²SCAN+rVV10 single point with band energies, 2 runs (22 atoms, 120 k-points, spin-polarised): 25 s (bands at 36 k-points) and 42 s (bands at 64 k-points) on 16 vCPUs (Intel Xeon).", "Together these used 1.8 vCPU-hours."]}}